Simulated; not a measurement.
{"formula": "Ce2(CN2)N2", "space_group": "P-3m1", "property": "effective masses", "method": {"name": "r²SCAN without spin–orbit coupling or phonons, as the bare bands' conductivity masses, averaged over each edge's carriers at 300 K", "program": "The DFT code and BoltzTraP2 26.3.1"}, "notes": ["A carrier's mass is the harmonic mean over directions.", "The distance to the next band is the least at one k-point, among the states within 0.1 eV of the edge.", "A density-of-states mass gives the effective density of states at 300 K, and can lie under the conductivity mass where a band isn't parabolic.", "Values are capped at 50 mₑ. A heavier mass is only rough, and the interpolation's noise can make it far too light.", "The remaining notes are on the crystal's structure and ground state.", "The gap in r²SCAN is typically 20 to 30% too narrow, by our tests."], "caution": "Some of these results are doubtful; see the notes after them.", "values": {"electron_mass_mₑ": "over 50", "electron_masses_by_direction_mₑ": {"in the ab plane": 48, "along c": "over 50"}, "electron_density_of_states_mass_mₑ": 27, "effective_density_of_conduction_states_at_300_K_per_cm3": 3.5e+21, "conduction_bottom_at": "Γ", "distance_to_the_next_conduction_band_eV": 0.05, "hole_mass_mₑ": 1.6, "hole_masses_by_direction_mₑ": {"in the ab plane": 1.1, "along c": "over 50"}, "hole_density_of_states_mass_mₑ": 4.7, "effective_density_of_valence_states_at_300_K_per_cm3": 2.6e+20, "valence_top_at": "K", "distance_to_the_next_valence_band_eV": 0.67}, "structure": {"cell": {"a": 3.84, "c": 8.283}, "sites": [["Ce", "2d", "1/3", "2/3", 0.3258], ["C", "1a", 0, 0, 0], ["N", "2c", 0, 0, 0.1482], ["N", "2d", "1/3", "2/3", 0.6024]], "relaxed_in": "r²SCAN", "starting_structure": "a calculated one, made by putting other elements into a structure from the Materials Project or the Crystallography Open Database and relaxing it with the learned potential PET-OMat"}, "ground_state": {"method": "r²SCAN", "program": "dft", "energy_above_hull_meV_per_atom": 0, "magnetic_order": "none"}, "notes_on_the_results": {"notes": ["Electrons, whose edge lies at Γ: 47.8 mₑ in the ab plane and 110 along c, with a harmonic mean of 59. Their density-of-states mass, with all bands and valleys, is 26.9 mₑ. At the edge's own wavevector, the next band lies 0.25 eV higher. Among the states within 0.1 eV of the edge, that vertical distance falls to about 0.05 eV.", "Holes, whose edge lies at K: 1.05 mₑ in the ab plane and 420 along c, with a harmonic mean of 1.57. Their density-of-states mass, with all bands and valleys, is 4.73 mₑ. At the edge's own wavevector, the next band lies 0.95 eV lower. Among the states within 0.1 eV of the edge, that vertical distance falls to about 0.67 eV.", "HSE06 puts the conduction bottom at L, so the electrons' masses may differ from these.", "The gap of these bands, 1.22 eV, is well under HSE06's with spin–orbit coupling, 2.13, so their edges may be other states than the real ones, or have other shapes.", "The conduction band may be cerium's 4f, which r²SCAN misplaces."], "on_the_method": {"known_error": "We have no test on bands as narrow as its electrons', whose masses depend strongly on the functional, and whose real carriers often hop as small polarons."}}, "run_times": {"this_property": ["r²SCAN single point with band energies, 3 runs (7 atoms, 108 k-points): from 8 s (bands at 68 k-points) to 8 s (bands at 164 k-points) on 4 vCPUs (Intel Xeon), summing to 24 s.", "r²SCAN single point with band energies, 2 runs (7 atoms, 108 k-points, bands at 320 k-points): 4 to 5 s each on 16 vCPUs (AMD EPYC).", "BoltzTraP2, band interpolation and Boltzmann transport (7 atoms, 12 bands, 403 irreducible k-points): 18 s on 4 vCPUs (AMD EPYC).", "Together these used 5.2 vCPU-minutes."]}}